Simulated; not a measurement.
{"formula": "LaCo4Sb12", "space_group": "Im-3", "property": "Bader charges", "method": {"name": "r²SCAN, with Bader's analysis of the density", "program": "our DFT code", "known_error": "In our tests on over 100 crystals, our DFT code's and VASP's mean charges of an element differed by 0.01 e in the median, and by about 0.3 e at most, in perchlorates, where our DFT code's match a calculation with all the electrons."}, "notes": ["A Bader charge is not an oxidation state: in a salt it's usually smaller, and in an alloy it also counts how the atoms share the space.", "Our own script averages the atoms' charges, and gives any maximum of the density on a bond between two like atoms of a non-metal or metalloid to those atoms.", "Electrons between the atoms, as in an electride, count as an atom's unless the density has a maximum there.", "The values leave out spin–orbit coupling.", "The remaining notes are on the crystal's structure and ground state.", "r²SCAN puts the magnetic metals Cr, Fe and Co too low in energy beside many of their compounds, so one that has been made can seem unstable, most of all where that element is among its competing phases.", "r²SCAN can give a metal moments that are too large, or that the real one lacks, and can choose the wrong order."], "values": {"mean_charges_e": {"La": 1.46, "Co": -0.19, "Sb": -0.06}, "mean_basin_volumes_Å3": {"La": 22.8, "Co": 13.7, "Sb": 25.8}}, "structure": {"cell": {"a": 9.181}, "sites": [["La", "2a", 0, 0, 0], ["Co", "8c", 0.25, 0.25, 0.25], ["Sb", "24g", 0, 0.1608, 0.3362]], "relaxed_in": "r²SCAN", "starting_structure": "a calculated one from the Alexandria database"}, "ground_state": {"method": "r²SCAN", "program": "our DFT code", "energy_above_hull_meV_per_atom": 77, "magnetic_order": "ferromagnetic"}, "run_times": {"this_property": ["Our DFT code, r²SCAN single point with Bader charges (17 atoms, 256 k-points, spin-polarised): 24 s on 16 vCPUs (AMD EPYC)."]}}